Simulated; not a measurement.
{"formula": "MnSc3Se6", "space_group": "R-3", "property": "relaxed structure and formation energy", "method": {"name": "r²SCAN", "program": "dft", "known_error": "On compounds other than oxides and halides in our tests, it missed measured formation enthalpies by 0.06 eV per atom and volumes by 1.6% on average. Its competing phases and elements may have used any of our builds. Put on one zero, their energies agreed within 0.13 meV per atom in nine of ten, but about one magnetic run in fifty ended in another state."}, "notes": ["A learned potential took the relaxation's first steps, and DFT finished it. No distortion of lower symmetry was looked for, except any that an order of spins or orbitals brings, so the crystal may be unstable against one.", "The hull is built from a list of measured and predicted phases of these elements, in the same method. Most of those were relaxed by a learned potential and then loosely by DFT, which in a few left the potential's cell as it was.", "In our tests the cohesive energies of 22 transition metals missed by 0.4 eV per atom on average, and a compound carries its elements' errors in proportion.", "A label such as Mn1 counts that element's sites, in the structure's order.", "Our list of phases has no other structure of this formula, so none was compared.", "r²SCAN can choose the wrong magnetic order, or give one to a crystal that really has none."], "caution": "Some of these results are doubtful; see the notes after them.", "values": {"formation_energy_eV_per_atom": -1.565, "energy_above_hull_meV_per_atom": 109, "cohesive_energy_eV_per_atom": 4.61, "band_gap_eV": 0.22, "gap_is_direct": false, "least_direct_gap_eV": 0.24, "density_g_per_cm3": 4.6, "volume_Å3_per_atom": 23.94, "magnetic_order": "ferromagnetic", "kind_of_order_is_decided_in_this_method": true, "net_moment_μB_per_formula_unit": 4.0, "dimensions_of_bonding": 3, "is_polar": false, "nearest_neighbours_Å": {"Mn–Se": 2.52, "Sc–Se": 2.65}, "neighbours": {"Mn1": "6 Se at 2.52 Å [MnSe₆ octahedron, angles 83 to 97°]", "Mn2": "6 Se at 2.67 Å [MnSe₆ octahedron, angles 85 to 95°]", "Sc": "6 Se at 2.65 to 2.77 Å", "Se1": "3 Sc (1 at 2.65, 1 at 2.70 and 1 at 2.73 Å) and 1 Mn at 2.67 Å", "Se2": "1 Mn at 2.52 Å and 3 Sc (1 at 2.68 and 2 at 2.77 Å)"}, "shortest_distances_of_other_pairs_Å": {"Mn–Sc": 3.9}, "lowest_mixture_of_other_formulas": [{"formula": "Sc2Se3", "space_group": "Fddd", "share_of_atoms": 0.5, "formation_energy_eV_per_atom": -1.97, "structure_is_from": "the Materials Project"}, {"formula": "MnSc2Se4", "space_group": "Fd-3m", "share_of_atoms": 0.35, "formation_energy_eV_per_atom": -1.679, "structure_is_from": "the Materials Project"}, {"formula": "MnSe2", "space_group": "P-3m1", "share_of_atoms": 0.15, "formation_energy_eV_per_atom": -0.675, "structure_is_by_analogy": true}], "energy_above_that_mixture_meV_per_atom": 109}, "structure": {"cell": {"a": 11.079, "c": 13.514}, "sites": [["Mn", "3a", 0, 0, 0], ["Mn", "3b", 0, 0, 0.5], ["Sc", "18f", 0.0579, 0.274, 0.206], ["Se", "18f", 0.0118, 0.2105, 0.3965], ["Se", "18f", 0.0352, 0.1893, 0.8804]], "relaxed_in": "r²SCAN", "before_relaxation": {"source": "a calculated one from the Alexandria database", "space_group": "R-3", "cell": {"a": 11.091, "c": 13.574}, "sites": [["Mn", "3a", 0, 0, 0], ["Mn", "3b", 0, 0, 0.5], ["Sc", "18f", 0.0586, 0.2747, 0.2058], ["Se", "18f", 0.0113, 0.2081, 0.3965], ["Se", "18f", 0.0357, 0.1899, 0.8809]]}}, "notes_on_the_results": {"notes": ["Through its 6 Se, each Mn shares edges with 6 Sc, and corners with 6 Sc. Through its 6 Se, Sc shares edges with 2 Mn and 4 Sc, and corners with 2 Mn and 4 Sc (Sc–Se–Sc 124 to 133°).", "The formation energy is relative to antiferromagnetic δ-Mn (lower in r²SCAN than its usual form), hcp Sc (ferromagnetic in r²SCAN, unlike the real metal; the moments lower that metal by about 40 meV per Sc atom) and trigonal Se.", "The MnSe₂ in the mixture lies 46 meV per atom below a measured form, which is in space group Pa-3 (COD 1010097).", "The band gap is indirect, from a point near k = (0.52, −0.18, 0.02) to the zone-boundary point k = (0.5, 0, 0.5). At their nearest, the two edges' k-points lie 0.25 Å⁻¹ apart. Both edges of the gap belong to the majority spin. The least direct gap within one spin lies at a point near k = (0.52, −0.25, 0.09). Here k is in the reciprocal axes of the conventional cell.", "Calculated moments can open a gap as narrow as this crystal's in one that is really a metal, as r²SCAN's do in TaSe₂, though a real gap may also be wider."]}, "run_times": {"relaxation_and_ground_state": ["The learned potential PET-OMat, first guess at the structure, which DFT may not use (20 atoms): 7 s on 4 vCPUs (Intel Xeon).", "r²SCAN single point (20 atoms, 3×3×3 k-mesh, spin-polarised): 13 s on 4 vCPUs (AMD EPYC).", "r²SCAN single point, 11 runs (spin-polarised): from 11 s (20 atoms, 54 k-points, light settings) to 3.2 min (80 atoms, 32 k-points) on 16 vCPUs (Intel Xeon), summing to 12 min.", "r²SCAN relaxation (20 atoms, 54 k-points, spin-polarised, 6 steps): 27 s on 16 vCPUs (Intel Xeon).", "r²SCAN single point with band energies, 3 runs (20 atoms, 128 k-points, spin-polarised): from 23 s (bands at 30 k-points) to 1.8 min (bands at 62 k-points) on 16 vCPUs, summing to 3.4 min.", "Together these used 4.3 vCPU-hours."]}}